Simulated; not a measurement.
{"layers_of": "(CH3)3CN", "formula": "C4H9N", "series": "Only the coverage changes.", "face": "Mo₃Si(110)", "about": "Part of a network of reactions for the thermal atomic layer deposition of Mo3Si on itself. The slab was cut from the crystal at rev-vdW-DF2's lattice (a = 4.891 Å), and is 6.7 Å thick, with its lowest 44% of atoms held and Si outermost. In rev-vdW-DF2 it had the lowest surface energy of 15 endings of 5 low-index faces that aren't polar, each in its smallest cell, at chemical potentials midway between those of the film's equilibria with its two neighbouring solids. In rev-vdW-DF2's tests of this slab with Cl, CO and an adatom, a finer k-mesh than the energies' moved an energy of adsorption by up to 0.008 eV (0.5%), a wider cell (where the site was the same) by 0.005 eV (0.3%), and more held layers by 0.05 eV (3.1%), where the percentages are of those energies' mean size.", "method": "Plane-wave PAW DFT in our DFT code. rev-vdW-DF2 made the structures and vibrations, from starts that learned potentials proposed, and r²SCAN+rVV10, optB88-vdW and RPBE are single points on those structures. optB88-vdW is close kin to rev-vdW-DF2, so their agreement shows little. RPBE has no dispersion, so it binds large fragments too weakly, to the slab and to each other. A star marks what is adsorbed. Energies are electronic, with no zero-point energy unless they say so. PET-MAD ran with D3 dispersion. The slab is Mo72Si36, with its lowest 48 atoms held, in a cell of 2.03 nm² by 25 Å, with a dipole correction. Its k-mesh is 2×2 shifted for structures and 2×2 shifted for energies, which are extrapolated from a Gaussian smearing of 0.2 eV. Each energy had a search for lower electronic states. rev-vdW-DF2's also tested for a magnet, and the other methods have spin only where it found one. Each layer is the lowest that was found with every copy whole and touching the slab, and with no atom of the slab over about 1.8 Å from its site. It has to repeat with the cell, so an order that doesn't fit is missed. Copies may not come within bonding distance, of about 1.25 single bonds, except by metal, Si or B atoms, or as bare P. Nothing here tests a layer against breaking up, or against a compound of the film. The cell holds only a few copies, and some counts can't pack evenly in it. So where the binding jumps, and by how much, depends on the cell as well as on the ligand. ", "known_errors": ["Against 9 binding energies of H, O and small molecules on Ru, Rh and Ir, derived from measurements, the mean absolute error was 0.33 eV (29% of the mean size) in rev-vdW-DF2, 0.49 (43%) in r²SCAN+rVV10, 0.33 (29%) in optB88-vdW and 0.29 (25%) in RPBE. In rev-vdW-DF2, all of them were too strong. RPBE's error is mostly that of NH₃ and two alkanes, which it binds too weakly or not at all. In rev-vdW-DF2, 7 differences between them of over 0.2 eV (0.61 on average) were 25% off, and 100% had the right sign. So rev-vdW-DF2 missed our pass mark (0.2 eV and 25%, with differences under 50% off and 85% right in sign). Trends between faces are barely tested. No measured case had a halogen, a precursor or a large ligand, or was on Mo or a compound.", "Against the 7 densest layers seen in vacuum on Ru and Rh, the mean absolute error was 0.10 of a layer (17% of the mean size) in rev-vdW-DF2, 0.14 (23%) in r²SCAN+rVV10, 0.10 (17%) in optB88-vdW and 0.08 (14%) in RPBE. Ours end where one more molecule binds by under 30 kT, partly at assumed temperatures, and Cl's and Br's were 56% and 31% too dense in rev-vdW-DF2, though slow sticking may limit the measured ones. Against 2 measured falls of binding with coverage on Ru, the mean absolute error was 0.18 eV (41% of the mean size) in rev-vdW-DF2, 0.15 (34%) in r²SCAN+rVV10, 0.18 (40%) in optB88-vdW and 0.07 (16%) in RPBE. So rev-vdW-DF2 met our pass mark (20% in the layers, and 0.2 eV and 50% in the falls). No measured case was of a large ligand, or on Mo or a compound.", "For 42 random fragments and faces, a search twice as long from another seed differed by 0.010 eV a copy on average over 216 counts (4% of their mean change with coverage), and 0.24 at worst, where no atom of the slab had moved by over 0.8 Å. Where one had, it was 0.037 eV a copy on average over 69 counts (11% of their mean change with coverage), and 0.23 at worst.", "In 54 random cases with no spin in the narrower cells, VASP's r²SCAN+rVV10 gave the changes in a copy's mean energy with coverage within 0.011 eV of this program's on average (2.4% of their mean size), and 0.05 eV at worst."], "search": "At each count the learned potential PET-MAD began 48 to 112 relaxations, of ordered and random arrangements and of changes to the lowest. Another learned potential also ranked the lowest, with short anneals. DFT relaxed up to 5 of each count, and a lower one may exist.", "reaction": "4 CH4(g) + NH3(g) → (CH3)3CN* + 5 H2(g)", "how_to_read": "A further copy's energy is the mean for those added since the row before. Structures have z from the clean slab's highest atom, and leave out H. Distances between copies leave out H.", "clean_face_in_rev-vdW-DF2": {"sides_Å": [[14.67, 0.0], [-4.89, 13.83]], "repeats_of_its_smallest_cell": 6, "work_function_eV": 4.7, "highest_atoms_Å": "Mo 3.16 8.90 -2.37; Mo 9.68 11.21 -2.37; Mo 4.79 4.29 -2.37; Mo 11.32 6.59 -2.37; Mo 1.53 13.51 -2.37; Mo 12.95 1.98 -2.37; Mo 0.91 10.70 -2.37; Mo 7.43 13.00 -2.37; Mo 2.54 6.09 -2.37; Mo 9.06 8.39 -2.37; Mo 4.17 1.48 -2.37; Mo 10.69 3.78 -2.37; Mo -0.41 6.34 -1.53; Mo 6.11 8.65 -1.53; Mo 1.22 1.73 -1.53; Mo 7.74 4.04 -1.53; Mo -2.04 10.95 -1.53; Mo 4.48 13.26 -1.53; Mo -1.22 8.65 -1.53; Mo 5.30 10.95 -1.53; Mo 0.41 4.04 -1.53; Mo 6.93 6.34 -1.53; Mo -2.85 13.26 -1.53; Mo 8.56 1.73 -1.52; Mo 1.56 8.33 -0.58; Mo 8.08 10.64 -0.58; Mo 3.19 3.72 -0.58; Mo 9.71 6.03 -0.58; Mo -0.07 12.94 -0.58; Mo 11.34 1.42 -0.58; Mo 2.52 11.27 -0.58; Mo 9.04 13.57 -0.58; Mo 4.15 6.65 -0.58; Mo 10.67 8.96 -0.58; Mo 5.78 2.04 -0.58; Mo 12.30 4.35 -0.58; Si 0.08 10.40 0.00; Si 6.60 12.71 0.00; Si 1.71 5.79 0.00; Si 8.23 8.10 0.00; Si 3.34 1.18 0.00; Si 9.86 3.49 0.00; Si 12.15 6.89 0.00; Si 4.00 9.19 0.00; Si 13.78 2.28 0.00; Si 5.63 4.58 0.00; Si 10.52 11.50 0.00; Si 2.37 13.81 0.00"}, "layers": [{"copies": 1, "per_nm²": 0.5, "each_further_copy_eV": {"rev-vdW-DF2": 1.79, "r²SCAN+rVV10": 2.21, "optB88-vdW": 1.7, "RPBE": 3.59, "range": "1.89 eV, 81% of their mean size (0.51 eV without RPBE)", "signs": "agree"}, "in_rev-vdW-DF2": {"copies_by_their_bonds": {"N to 2 Mo and 1 Si": 1}, "bonds_to_the_slab_Å": {"N–Mo": "2.16 to 2.27", "N–Si": "1.77"}, "mean_bader_charge_e": -1.17, "work_function_eV": 4.41, "largest_move_of_a_slab_atom_Å": 0.17, "structure_Å": "C 3.01 8.22 3.00; C 2.32 6.96 2.47; C 3.02 5.72 3.02; C 0.84 6.97 2.90; N 2.36 6.93 0.97"}}, {"copies": 2, "per_nm²": 1.0, "each_further_copy_eV": {"rev-vdW-DF2": 1.76, "r²SCAN+rVV10": 2.17, "optB88-vdW": 1.65, "RPBE": 3.62, "range": "1.97 eV, 86% of their mean size (0.52 eV without RPBE)", "signs": "agree"}, "mean_of_all_copies_eV": {"rev-vdW-DF2": 1.78, "r²SCAN+rVV10": 2.19, "optB88-vdW": 1.67, "RPBE": 3.6}, "in_rev-vdW-DF2": {"copies_by_their_bonds": {"N to 2 Mo and 1 Si": 2}, "bonds_to_the_slab_Å": {"N–Mo": "2.17 to 2.27", "N–Si": "1.77 to 1.78"}, "to_the_nearest_other_copy_Å": "3.99", "mean_bader_charge_e": -1.18, "work_function_eV": 4.17, "largest_move_of_a_slab_atom_Å": 0.18, "structure_Å": "C 1.40 10.15 2.99; C 2.76 9.68 2.47; C 3.06 8.28 3.01; C 3.85 10.67 2.92; N 2.77 9.65 0.98; C 12.62 -1.30 3.02; C 12.14 0.05 2.47; C 10.70 0.31 2.92; C 13.06 1.16 2.98; N 12.15 0.00 0.98"}}, {"copies": 3, "per_nm²": 1.5, "each_further_copy_eV": {"rev-vdW-DF2": 1.76, "r²SCAN+rVV10": 2.19, "optB88-vdW": 1.64, "RPBE": 3.66, "range": "2.02 eV, 87% of their mean size (0.55 eV without RPBE)", "signs": "agree"}, "mean_of_all_copies_eV": {"rev-vdW-DF2": 1.77, "r²SCAN+rVV10": 2.19, "optB88-vdW": 1.66, "RPBE": 3.62}, "in_rev-vdW-DF2": {"copies_by_their_bonds": {"N to 2 Mo and 1 Si": 3}, "bonds_to_the_slab_Å": {"N–Mo": "2.17 to 2.27", "N–Si": "1.77 to 1.78"}, "to_the_nearest_other_copy_Å": "4.05 to 4.22", "mean_bader_charge_e": -1.18, "work_function_eV": 3.97, "largest_move_of_a_slab_atom_Å": 0.18, "structure_Å": "C 1.40 10.15 3.00; C 2.76 9.68 2.47; C 3.05 8.28 3.02; C 3.85 10.66 2.93; N 2.77 9.65 0.98; C 12.58 -1.37 3.00; C 12.17 0.01 2.47; C 10.75 0.35 2.95; C 13.16 1.05 2.99; N 12.16 0.00 0.98; C 10.75 4.56 3.02; C 11.55 5.75 2.47; C 10.95 7.05 3.01; C 13.02 5.64 2.90; N 11.50 5.75 0.98"}}, {"copies": 4, "per_nm²": 2.0, "each_further_copy_eV": {"rev-vdW-DF2": 1.86, "r²SCAN+rVV10": 2.29, "optB88-vdW": 1.72, "RPBE": 3.73, "range": "2.01 eV, 84% of their mean size (0.57 eV without RPBE)", "signs": "agree"}, "mean_of_all_copies_eV": {"rev-vdW-DF2": 1.79, "r²SCAN+rVV10": 2.21, "optB88-vdW": 1.68, "RPBE": 3.65}, "in_rev-vdW-DF2": {"copies_by_their_bonds": {"N to 2 Mo and 1 Si": 4}, "bonds_to_the_slab_Å": {"N–Mo": "2.17 to 2.30", "N–Si": "1.77"}, "to_the_nearest_other_copy_Å": "4.06 to 4.23", "mean_bader_charge_e": -1.19, "work_function_eV": 3.8, "largest_move_of_a_slab_atom_Å": 0.18, "structure_Å": "C 1.46 12.74 3.03; C 0.67 11.56 2.48; C 1.26 10.25 3.02; C -0.80 11.68 2.90; N 0.72 11.55 0.98; C 12.42 -0.10 3.01; C 13.18 1.11 2.47; C 12.56 2.40 3.02; C 14.66 1.02 2.89; N 13.14 1.14 0.97; C 3.98 2.40 3.00; C 4.97 3.45 2.48; C 4.57 4.83 3.01; C 6.39 3.11 2.94; N 4.96 3.46 0.98; C 9.16 9.04 3.01; C 9.47 7.63 2.47; C 10.83 7.18 3.00; C 8.38 6.65 2.94; N 9.46 7.65 0.98"}}, {"copies": 5, "per_nm²": 2.5, "each_further_copy_eV": {"rev-vdW-DF2": 2.32, "r²SCAN+rVV10": 2.69, "optB88-vdW": 2.17, "RPBE": 4.79, "range": "2.62 eV, 88% of their mean size (0.52 eV without RPBE)", "signs": "agree"}, "mean_of_all_copies_eV": {"rev-vdW-DF2": 1.9, "r²SCAN+rVV10": 2.31, "optB88-vdW": 1.78, "RPBE": 3.88}, "in_rev-vdW-DF2": {"copies_by_their_bonds": {"N to 2 Mo and 1 Si": 5}, "bonds_to_the_slab_Å": {"N–Mo": "2.13 to 2.31", "N–Si": "1.76 to 1.79"}, "to_the_nearest_other_copy_Å": "3.44 to 3.82", "mean_bader_charge_e": -1.2, "work_function_eV": 3.65, "largest_move_of_a_slab_atom_Å": 0.25, "structure_Å": "C -0.04 4.88 2.51; C -1.15 5.87 2.14; C -2.42 5.46 2.90; C -0.72 7.27 2.56; N -1.48 5.87 0.67; C 3.88 10.72 2.89; C 2.77 9.75 2.47; C 1.43 10.28 2.99; C 3.05 8.36 3.06; N 2.77 9.67 0.98; C 2.50 2.12 2.90; C 3.96 2.30 2.47; C 4.49 3.62 3.01; C 4.81 1.14 3.01; N 4.00 2.29 0.98; C 8.56 13.41 3.00; C 7.28 14.07 2.47; C 6.03 13.39 3.06; C 7.27 15.54 2.90; N 7.23 13.93 0.98; C 8.92 7.59 2.91; C 8.85 9.06 2.48; C 7.55 9.66 3.00; C 10.07 9.81 3.03; N 8.84 9.15 0.98"}}, {"copies": 6, "per_nm²": 3.0, "each_further_copy_eV": {"rev-vdW-DF2": 2.43, "r²SCAN+rVV10": 2.77, "optB88-vdW": 2.25, "RPBE": 5.01, "range": "2.76 eV, 89% of their mean size (0.52 eV without RPBE)", "signs": "agree"}, "mean_of_all_copies_eV": {"rev-vdW-DF2": 1.99, "r²SCAN+rVV10": 2.39, "optB88-vdW": 1.86, "RPBE": 4.07}, "in_rev-vdW-DF2": {"copies_by_their_bonds": {"N to 2 Mo and 1 Si": 6}, "bonds_to_the_slab_Å": {"N–Mo": "2.13 to 2.33", "N–Si": "1.75 to 1.79"}, "to_the_nearest_other_copy_Å": "3.46 to 3.65", "mean_bader_charge_e": -1.21, "work_function_eV": 3.56, "largest_move_of_a_slab_atom_Å": 0.26, "structure_Å": "C 1.47 10.63 2.93; C 2.73 9.92 2.47; C 2.80 8.55 3.15; C 3.95 10.76 2.86; N 2.76 9.75 0.98; C 9.29 7.70 2.96; C 8.84 9.08 2.47; C 7.40 9.34 2.92; C 9.80 10.11 3.06; N 8.86 9.15 0.98; C -3.34 13.96 2.52; C -1.98 13.35 2.13; C -1.95 11.86 2.49; C -0.90 14.05 2.96; N -1.70 13.59 0.68; C -0.08 4.90 2.52; C -1.24 5.82 2.15; C -2.49 5.30 2.86; C -0.93 7.25 2.63; N -1.53 5.86 0.67; C 12.19 -0.98 3.23; C 11.86 0.31 2.47; C 10.40 0.69 2.75; C 12.77 1.43 2.97; N 12.04 0.09 1.00; C 5.64 6.10 2.90; C 4.76 4.92 2.47; C 5.50 3.62 2.84; C 3.40 4.95 3.16; N 4.57 5.00 0.99"}}, {"copies": 7, "per_nm²": 3.4, "each_further_copy_eV": {"rev-vdW-DF2": 3.19, "r²SCAN+rVV10": 3.59, "optB88-vdW": 2.98, "RPBE": 5.61, "range": "2.63 eV, 68% of their mean size (0.61 eV without RPBE)", "signs": "agree"}, "mean_of_all_copies_eV": {"rev-vdW-DF2": 2.16, "r²SCAN+rVV10": 2.56, "optB88-vdW": 2.02, "RPBE": 4.29}, "in_rev-vdW-DF2": {"copies_by_their_bonds": {"N to 2 Mo and 1 Si": 6, "N to 1 Mo and 1 Si": 1}, "bonds_to_the_slab_Å": {"N–Mo": "2.03 to 2.49", "N–Si": "1.75 to 1.79"}, "to_the_nearest_other_copy_Å": "3.10 to 3.43", "mean_bader_charge_e": -1.2, "work_function_eV": 3.52, "largest_move_of_a_slab_atom_Å": 0.23, "structure_Å": "C 4.65 11.55 2.67; C 3.61 12.65 2.49; C 2.67 12.57 3.71; C 4.27 14.03 2.54; N 2.87 12.51 1.19; C 11.32 5.70 3.03; C 10.29 4.73 2.45; C 10.50 3.34 3.06; C 8.84 5.13 2.73; N 10.45 4.64 0.97; C 9.44 8.54 3.33; C 8.49 9.40 2.50; C 8.65 10.85 2.93; C 7.04 8.95 2.76; N 8.76 9.27 1.02; C 3.53 2.80 2.92; C 4.93 3.28 2.49; C 5.26 4.66 3.09; C 5.96 2.27 2.99; N 4.99 3.36 1.00; C -2.03 12.61 2.49; C -1.32 11.34 2.07; C -0.02 11.27 2.86; C -2.18 10.12 2.39; N -0.95 11.38 0.61; C -2.17 0.50 3.32; C -1.06 1.17 2.50; C 0.23 0.39 2.69; C -0.77 2.60 2.99; N -1.40 1.16 1.03; C 0.32 7.51 2.60; C 1.80 7.13 2.50; C 2.68 8.24 3.11; C 1.97 5.84 3.29; N 2.15 6.97 1.06"}}, {"copies": 8, "per_nm²": 3.9, "each_further_copy_eV": {"rev-vdW-DF2": 4.16, "r²SCAN+rVV10": 4.47, "optB88-vdW": 4.09, "RPBE": 7.55, "range": "3.46 eV, 68% of their mean size (0.38 eV without RPBE)", "signs": "agree"}, "mean_of_all_copies_eV": {"rev-vdW-DF2": 2.41, "r²SCAN+rVV10": 2.8, "optB88-vdW": 2.28, "RPBE": 4.69}, "in_rev-vdW-DF2": {"copies_by_their_bonds": {"N to 2 Mo and 1 Si": 6, "N to 1 Mo and 1 Si": 2}, "bonds_to_the_slab_Å": {"N–Mo": "2.04 to 2.34", "N–Si": "1.77 to 1.80"}, "to_the_nearest_other_copy_Å": "2.94 to 3.31", "mean_bader_charge_e": -1.18, "work_function_eV": 3.44, "largest_move_of_a_slab_atom_Å": 0.21, "structure_Å": "C -1.92 9.30 2.60; C -3.06 10.30 2.53; C -3.91 10.10 3.80; C -2.56 11.73 2.65; N -3.79 10.19 1.21; C 7.87 2.38 2.60; C 6.72 3.38 2.53; C 5.87 3.18 3.80; C 7.22 4.81 2.65; N 5.99 3.27 1.21; C 3.00 8.45 2.96; C 2.36 7.14 2.51; C 0.90 7.12 2.94; C 3.12 6.01 3.20; N 2.38 6.99 1.02; C 3.18 2.57 2.81; C 1.90 2.27 2.04; C 1.46 0.88 2.45; C 0.87 3.33 2.38; N 2.31 2.23 0.60; C 12.78 1.53 2.96; C 12.14 0.22 2.51; C 10.68 0.20 2.94; C 12.90 -0.91 3.20; N 12.16 0.07 1.02; C 8.07 9.49 2.81; C 6.79 9.18 2.04; C 6.35 7.80 2.45; C 5.76 10.24 2.38; N 7.20 9.14 0.60; C 10.58 4.24 2.88; C 11.27 5.53 2.47; C 10.39 6.68 2.99; C 12.65 5.57 3.11; N 11.42 5.64 0.99; C 0.61 13.59 2.99; C 1.49 12.45 2.47; C 0.80 11.15 2.88; C 2.87 12.48 3.11; N 1.64 12.56 0.99"}}, {"copies": 9, "per_nm²": 4.4, "each_further_copy_eV": {"rev-vdW-DF2": 7.65, "r²SCAN+rVV10": 7.84, "optB88-vdW": 7.5, "RPBE": 10.76, "range": "3.26 eV, 39% of their mean size (0.34 eV without RPBE)", "signs": "agree"}, "mean_of_all_copies_eV": {"rev-vdW-DF2": 2.99, "r²SCAN+rVV10": 3.36, "optB88-vdW": 2.86, "RPBE": 5.37}, "in_rev-vdW-DF2": {"copies_by_their_bonds": {"N to 2 Mo and 1 Si": 5, "N to 1 Mo and 1 Si": 4}, "bonds_to_the_slab_Å": {"N–Mo": "2.02 to 2.39", "N–Si": "1.74 to 1.80"}, "to_the_nearest_other_copy_Å": "2.90 to 3.04", "mean_bader_charge_e": -1.18, "work_function_eV": 3.38, "largest_move_of_a_slab_atom_Å": 0.27, "structure_Å": "C 9.62 7.67 2.73; C 9.12 9.08 2.58; C 7.98 9.26 3.60; C 10.23 10.02 3.06; N 8.80 9.25 1.10; C 6.27 2.60 2.90; C 6.97 1.35 2.45; C 8.46 1.58 2.51; C 6.57 0.22 3.43; N 6.62 1.08 1.05; C 1.77 2.71 2.47; C 1.23 4.05 2.04; C 1.97 5.07 2.88; C -0.24 4.09 2.35; N 1.54 4.33 0.60; C -0.54 7.12 2.25; C -0.41 8.59 1.97; C 0.78 9.08 2.77; C -1.70 9.23 2.39; N -0.12 8.91 0.54; C 4.19 7.26 3.03; C 5.05 6.07 2.61; C 6.50 6.52 2.56; C 4.94 5.03 3.77; N 4.74 5.60 1.21; C 8.39 12.36 2.69; C 7.71 13.69 2.51; C 6.56 13.72 3.53; C 8.74 14.73 2.94; N 7.30 13.82 1.06; C 3.99 12.32 2.44; C 3.96 10.82 2.45; C 3.20 10.42 3.74; C 5.38 10.31 2.59; N 3.38 10.34 1.17; C 3.37 0.57 3.79; C 3.38 -0.50 2.66; C 4.17 -1.71 3.19; C 1.93 -0.94 2.52; N 3.85 -0.07 1.30; C 11.19 3.05 2.81; C 10.59 4.42 2.55; C 9.19 4.52 3.20; C 11.53 5.38 3.30; N 10.52 4.61 1.05"}}, {"copies": 10, "per_nm²": 4.9, "mean_of_all_copies_eV": {"rev-vdW-DF2": 3.41, "r²SCAN+rVV10": 3.8, "optB88-vdW": 3.25, "RPBE": 5.8}, "in_rev-vdW-DF2": {"copies_by_their_bonds": {"N to 2 Mo and 1 Si": 7, "N to 1 Mo": 2, "N to 1 Mo and 1 Si": 1}, "bonds_to_the_slab_Å": {"N–Mo": "1.78 to 2.34", "N–Si": "1.75 to 1.78"}, "to_the_nearest_other_copy_Å": "2.84 to 3.12", "mean_bader_charge_e": -1.09, "work_function_eV": 3.32, "largest_move_of_a_slab_atom_Å": 1.33, "structure_Å": "C 3.83 11.30 2.52; C 2.80 10.18 2.50; C 2.97 9.24 3.72; C 1.41 10.71 2.75; N 2.84 9.64 1.09; C 6.56 4.93 2.65; C 6.18 6.23 1.99; C 4.85 6.66 2.56; C 7.21 7.27 2.34; N 5.99 5.97 0.52; C 8.31 9.45 4.52; C 7.26 10.24 3.70; C 5.91 9.51 3.86; C 7.12 11.57 4.45; N 7.57 10.43 2.25; C 3.84 4.45 4.74; C 2.88 3.48 4.02; C 3.16 2.08 4.62; C 1.47 3.86 4.52; N 2.99 3.54 2.52; C -1.69 10.48 2.66; C -2.99 11.00 2.12; C -4.12 10.48 3.00; C -3.04 12.50 2.26; N -3.20 10.67 0.65; C -0.13 5.23 2.18; C 0.47 6.58 1.95; C -0.44 7.69 2.38; C 1.77 6.67 2.72; N 0.80 6.72 0.51; C 10.11 0.28 2.58; C 9.97 1.79 2.58; C 10.50 2.24 4.00; C 8.52 2.18 2.57; N 10.52 2.34 1.30; C 4.50 -0.18 2.86; C 5.81 0.50 2.51; C 6.88 -0.13 3.41; C 5.70 1.98 2.81; N 6.02 0.37 1.01; C 9.75 5.20 2.63; C 11.01 6.02 2.48; C 11.95 5.54 3.61; C 10.71 7.46 2.79; N 11.47 5.85 1.05; C -1.18 -0.02 3.15; C -0.83 1.21 2.33; C 0.67 1.42 2.26; C -1.42 2.45 2.97; N -1.32 1.12 0.93"}}], "denser_layers": "The search stopped once further copies bound over 3.5 eV more weakly than a lone one on PET-MAD. Beyond 8 in the cell further copies bind over 3.5 eV more weakly than a lone one in rev-vdW-DF2, so those rows are forced packings. A real layer may saturate well before that, or take up more by rebuilding the face further.", "unevenness": "In rev-vdW-DF2 these counts lie above patches of a thinner and a denser layer: 9 (0.21 eV a cell). Either the copies gather into islands, or the denser layer rebuilds the face, or the cell or the search missed a lower arrangement.", "whether_the_methods_agree_on_further_copies": {"margin_eV": 0.05, "on_each_member's_sign": {"agree": 9, "disagree": 0}, "on_each_pair's_order": {"agree": 32, "disagree": 1, "too_close_to_tell": 3}}, "doubts": ["Some of these results are doubtful; see the notes after them."], "notes_on_the_results": {"doubts": ["With 10 in the cell, atoms of the slab move by up to 1.3 Å, which the listed structures don't show. So those energies include a lifting of atoms or a rebuilding of the face, which wasn't searched for itself. They can lie several eV a cell above the lowest, so no further copy's energy is listed between such a row and the next."]}, "run_times": ["a search for a fragment's layers with the learned potential PET-MAD (248 atoms): 9,442 s on 16 vCPUs (AMD EPYC).", "anneals by molecular dynamics, and relaxations with a learned potential, and not DFT, 10 runs (122 to 248 atoms): 115 to 168 s each on one shared H100.", "relaxations with a learned potential, and not DFT, 10 runs (122 to 248 atoms): 2 to 4 s each on one shared H100.", "rev-vdW-DF2 relaxation of a slab in our DFT code, 42 runs (108 to 248 atoms): 55 to 1,358 s each on 16 vCPUs (AMD EPYC).", "rev-vdW-DF2 single point on a slab in our DFT code, with a search for lower electronic states, 12 runs (108 to 248 atoms): 33 to 696 s each on 16 vCPUs (AMD EPYC).", "r²SCAN+rVV10 single point on a slab in our DFT code, with a search for lower electronic states, 11 runs (108 to 248 atoms): 122 to 280 s each on 16 vCPUs (AMD EPYC, Intel Xeon).", "optB88-vdW single point on a slab in our DFT code, with a search for lower electronic states, 11 runs (108 to 248 atoms): 48 to 160 s each on 16 vCPUs (AMD EPYC).", "RPBE single point on a slab in our DFT code, with a search for lower electronic states, 11 runs (108 to 248 atoms): 31 to 125 s each on 16 vCPUs (AMD EPYC, Intel Xeon)."]}